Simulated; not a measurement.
{"formula": "V6Cr5Ge", "space_group": "Immm", "property": "magnetocrystalline anisotropy and orbital moments", "method": {"name": "r²SCAN with spin–orbit coupling, in the projected form, by second variation, summed by tetrahedra, without the spins' canting", "program": "dft", "known_error": "On 20 ferromagnetic metals in our tests, given their measured structures and orders, it had the measured easy direction for 16 and the anisotropy constant within a factor of two for 10, but another order can reverse its sign. r²SCAN has no unique form for spins that can tilt. On 60 random magnets with small cells, in the DFT code but with smearing, older PAW data and coarser k-meshes, the spin–orbit part in its multicollinear form, which we trust less, differed from the projected form's by a median of 21%, and had the other sign for 6."}, "notes": ["In the calculated order, spins are opposed in all of the Cr1–V1 pairs at 2.51 Å and in all of the Cr2–V1 pairs at 2.53 Å. An element's sites are numbered as they come in the structure. The real crystal's pattern can be another.", "The anisotropy is for 0 K, and includes the dipolar energy. We haven't tested the orbital moments against measurements.", "The remaining notes are on the crystal's structure and ground state.", "r²SCAN puts the magnetic metals Cr, Fe and Co too low in energy beside many of their compounds, so one that has been made can seem unstable, most of all where that element is among its competing phases.", "r²SCAN can give a metal moments that are too large, or that the real one lacks, and can choose the wrong order."], "caution": "Some of these results are doubtful; see the notes after them.", "values": {"anisotropy_constant_MJ_per_m3": 0.0006, "anisotropy_energy_meV_per_magnetic_atom": 0.0001, "easy_axis": "c", "hard_axis": "a", "direction_is_clear_of_the_k_point_error": false, "orbital_moments_μB": {"spins along c": {"V1": -0.017, "V2": -0.017, "Cr1": -0.005, "Cr2": -0.007, "Cr3": -0.007}, "spins along b": {"V1": -0.017, "V2": -0.017, "Cr1": -0.002, "Cr2": -0.007, "Cr3": -0.006}}}, "structure": {"cell": {"a": 4.16, "b": 5.934, "c": 12.502}, "sites": [["V", "4g", 0, 0.236, 0], ["V", "8l", 0, 0.2549, 0.3302], ["Cr", "2b", 0, 0.5, 0.5], ["Cr", "4i", 0, 0, 0.1685], ["Cr", "4j", 0.5, 0, 0.339], ["Ge", "2c", 0.5, 0.5, 0]], "relaxed_in": "r²SCAN", "starting_structure": "a calculated one from the Alexandria database"}, "ground_state": {"method": "r²SCAN", "program": "dft", "energy_above_hull_meV_per_atom": 71, "magnetic_order": "ferrimagnetic"}, "notes_on_the_results": {"notes": ["Spin–orbit coupling is added to the collinear state by second variation. In r²SCAN the spin moments within atomic spheres are V1 −1.00, V2 −1.09, Cr1 1.32, Cr2 1.62, Cr3 1.48 μB. The magnetic atoms are taken to be those of V1, V2, Cr1, Cr2 and Cr3.", "The easiest direction comes out as c. Spins along b cost 0.0001 meV per magnetic atom more, and along a, the hardest, 0.0020. The barrier between the first two is K = 0.0006 MJ/m³, to within about 0.0028 from the k-points and how they are summed. K is too near its error, so which direction is easier isn't settled.", "In meV per magnetic atom, the energy along b less that along c is made of +0.0001 from spin–orbit coupling in second variation with smearing, +0.0000 from removing the smearing and −0.0001 from the dipolar fields between the atoms (without a sample's shape). Half the change in each element's spin–orbit energy is V −0.0005, Cr +0.0004, Ge +0.0003. That splits what two elements cause together equally between them, and would add up to the first part if second order were exact.", "Orbital moments are means over a site's atoms, projected on orthogonalised (Löwdin) atomic orbitals, in second variation, and positive where parallel to the atom's spin.", "The elements' parts nearly cancel, so second variation may be far off a self-consistent result.", "The dipolar part is summed over the spin density of the run without spin–orbit coupling. It leaves out each atom's field on itself, taking an atom to be all the points that lie nearest to it. With touching spheres as the atoms, it would be −0.0002 meV per magnetic atom, in place of −0.0001.", "In its projected form, r²SCAN sees the spin density only along the direction that is being tested, so a tilt of the spins away from that direction has no exchange field. Symmetry lets the spins cant when they lie along some of these directions. The projected form leaves out the energy of that canting, which can exceed the whole anisotropy, and reverse its sign.", "The finest k-mesh has 1,944 points. The directions' energies are summed on it by tetrahedra, which have no smearing but converge more slowly with the k-mesh. The density, the spin and orbital moments and the elements' shares have a Gaussian smearing of 0.1 eV. The PAW data and the cutoff, of 528 eV, are the defaults of the DFT code."]}, "run_times": {"this_property": ["r²SCAN single point (12 atoms, 243 k-points, spin-polarised): 50 s on 4 vCPUs (Intel Xeon).", "NumPy and SciPy, dipolar sum over the spin density: 9 s on 4 vCPUs (Intel Xeon).", "r²SCAN single point with force-theorem magnetic anisotropy, continued from the converged state (12 atoms, 243 k-points, 1,944-point k-mesh for the non-self-consistent bands, spin-polarised): 9.3 min on 4 vCPUs (Intel Xeon).", "Together these used 41 vCPU-minutes."]}}